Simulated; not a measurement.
{"formula": "CaLaPtAu", "space_group": "Amm2", "property": "relaxed structure and formation energy", "method": {"name": "r²SCAN", "program": "our DFT code", "known_error": "On alloys and other crystals with few anions or none in our tests, it missed measured formation enthalpies by 0.05 eV per atom and volumes by 1.5% on average. Its competing phases and elements may have used any of our builds. Put on one zero, their energies agreed within 0.13 meV per atom in nine of ten, but about one magnetic run in fifty ended in another state."}, "notes": ["A learned potential took the relaxation's first steps, and DFT finished it. No distortion of lower symmetry was looked for, except any that an order of spins or orbitals brings, so the crystal may be unstable against one.", "The values with spin–orbit coupling rest on a further run, with no atom moved. All the others leave it out. In our tests on six compounds, our DFT code and VASP differed by 0.01 eV per atom on average in the coupling's effect on the formation energy.", "The hull is built from a list of measured and predicted phases of these elements, in the same method. Most of those were relaxed by a learned potential and then loosely by DFT, which in a few left the potential's cell as it was.", "In our tests the cohesive energies of 22 transition metals missed by 0.4 eV per atom on average, and a compound carries its elements' errors in proportion.", "The states at the Fermi level are averaged over about 0.1 eV.", "The formation energy is relative to fcc Ca, double hcp La, fcc Pt and fcc Au.", "Our list of phases has no other structure of this formula, so none was compared."], "structure": {"cell": {"a": 4.425, "b": 4.024, "c": 11.338}, "sites": [["Ca", "2a", 0, 0, 0], ["La", "2b", 0.5, 0, 0.2756], ["Pt", "2a", 0, 0, 0.7295], ["Au", "2b", 0.5, 0, 0.5559]], "relaxed_in": "r²SCAN", "before_relaxation": {"source": "a calculated one from the Alexandria database", "space_group": "Amm2", "cell": {"a": 4.453, "b": 4.023, "c": 11.421}, "sites": [["Ca", "2a", 0, 0, 0], ["La", "2b", 0.5, 0, 0.2754], ["Pt", "2a", 0, 0, 0.7319], ["Au", "2b", 0.5, 0, 0.5555]]}}, "values": {"formation_energy_eV_per_atom": -1.035, "energy_above_hull_meV_per_atom": 28, "cohesive_energy_eV_per_atom": 4.81, "band_gap_eV": 0.0, "states_at_fermi_level_per_eV_per_atom": 0.63, "unenhanced_sommerfeld_coefficient_mJ_per_K2_per_mol_of_atoms": 1.49, "density_g_per_cm3": 9.39, "volume_Å3_per_atom": 25.24, "magnetic_order": "none", "formation_energy_with_spin_orbit_eV_per_atom": -1.019, "band_gap_with_spin_orbit_eV": 0.0, "states_at_fermi_level_with_spin_orbit_per_eV_per_atom": 0.63, "dimensions_of_bonding": 3, "is_polar": true, "nearest_neighbours_Å": {"Pt–Au": 2.96, "La–Pt": 3.04, "Ca–Au": 3.06}, "neighbours": {"Ca": "4 Au at 3.06 Å and 3 Pt (1 at 3.07 and 2 at 3.29 Å)", "La": "4 Pt at 3.04 Å, 3 Au (1 at 3.18 and 2 at 3.20 Å), 6 Ca (2 at 3.83 and 4 at 3.93 Å) and 2 La at 4.02 Å", "Pt": "2 Au at 2.96 Å, 4 La at 3.04 Å and 3 Ca (1 at 3.07 and 2 at 3.29 Å)", "Au": "2 Pt at 2.96 Å, 4 Ca at 3.06 Å and 3 La (1 at 3.18 and 2 at 3.20 Å)"}, "lowest_mixture_of_other_formulas": [{"formula": "LaPt", "space_group": "Cmcm", "share_of_atoms": 0.5, "formation_energy_eV_per_atom": -1.273, "structure_is_from": "the Materials Project"}, {"formula": "CaAu", "space_group": "P2_1/m", "share_of_atoms": 0.5, "formation_energy_eV_per_atom": -0.853, "structure_is_by_analogy": true}], "energy_above_that_mixture_meV_per_atom": 28}, "notes_on_the_results": {"notes": ["No lower state came from starting with parallel or opposed spins."]}, "run_times": {"relaxation_and_ground_state": ["The learned potential PET-MAD, first guess at the structure, which DFT may not use (4 atoms): 10 s on 4 vCPUs (Intel Xeon).", "Our DFT code, r²SCAN single point, 9 runs: from 7 s (4 atoms, 320 k-points, light settings) to 28 s (8 atoms, 160 k-points, spin-polarised, light settings) on 4 vCPUs (AMD EPYC), summing to 2.1 min.", "Our DFT code, r²SCAN single point, 2 runs (8 atoms, 192 k-points, spin-polarised, light settings): 15 to 16 s each on 16 vCPUs (AMD EPYC).", "Our DFT code, r²SCAN relaxation (4 atoms, 420 k-points, 5 steps): 18 s on 4 vCPUs (AMD EPYC).", "Our DFT code, r²SCAN relaxation (4 atoms, 2,112 k-points, 5 steps): 23 s on 16 vCPUs (AMD EPYC).", "Our DFT code, r²SCAN single point with band energies (4 atoms, 480 k-points, bands at 358 k-points): 22 s on 4 vCPUs (AMD EPYC).", "Our DFT code, r²SCAN single point with density of states (4 atoms, 1,500 k-points): 28 s on 4 vCPUs (AMD EPYC).", "Our DFT code, r²SCAN+SOC single point with density of states (4 atoms, 1,500 k-points): 34 s on 16 vCPUs (AMD EPYC).", "Together these used 37 vCPU-minutes."]}}